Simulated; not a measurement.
{"property": "binding energies and charge levels of a defect pair", "host": "polar orthorhombic HfO₂", "formula": "HfO2", "space_group": "Pca2_1", "defect": "Al on a site of Hf next to Sc on a site of Hf", "symbol": "Al_Hf–Sc_Hf", "method": "The defects' values and the gaps are calculated by DFT, and not measured. The main ones are the hybrid HSE06's, with PBE0's and r²SCAN's beside them where those were obtained. The program is the DFT code, a plane-wave PAW code, at 420 eV, with one mean-value k-point in each supercell. In every functional the cell is held at r²SCAN's lattice, and the host's sites and the distances between them are r²SCAN's. At each charge r²SCAN relaxed many starts in the small cell (sites, bonds made or broken, spins and random moves), and the best of those in the main cell. HSE06 then relaxed the best few at the charges that might be stable, with further starts where a carrier might settle on one atom. PBE0, whose gap is wider, relaxed HSE06's lowest states again. Charged cells have Kumagai and Oba's correction (Phys. Rev. B 89, 195205), by our own code, with the static permittivity. Band edges are the perfect crystal's in the same functional, a hybrid's from a coarse mesh plus r²SCAN's change to a fine one, and they aren't shifted to the measured gap. As a check of the size, r²SCAN's lowest structures were relaxed again in the large cell. There is no spin–orbit coupling, dispersion term or vibrational energy. Each run's spin is collinear and fixed. Open shells with no net spin were tried only on dangling bonds in a covalent crystal, or where some moments had turned over by themselves. Holes on separate anions were mostly tried only with parallel spins, so their net spin is undecided.", "known_error": "Against 60 measured levels of pairs, most of them in Si and none a deep one in an oxide, this method's HSE06 missed by 0.09 eV on average and by at most 0.42, so close levels or spins may be in the wrong order, and 14 of the 60 came out metastable or at or beyond a band's edge. Against 18 measured binding energies HSE06 missed by 0.21 eV on average and by at most 0.74, nearly always binding too strongly. Other functionals' values weren't checked against measurements. Levels in wide-gap oxides and nitrides are probably less sure, since they move with the share of exact exchange. The large cell moved about 95% of r²SCAN's levels and bindings by 0.09 eV or less, though it tends to move a layered host's further. Searching 61 defects again, with three times the random moves, found a lower state in HSE06 for 5 of them, by 0.2 to 0.5 eV, and at 7 of 183 stable charges.", "definitions": "The two parts are nearest neighbours of their kinds of site, and an interstitial lies beside its partner or on an atom beside it. A binding energy is the separate parts' energy less the pair's, so it's positive where they attract. At a fixed charge the parts share it in the cheapest way that their counted states allow, which may leave a hole (h⁺) or an electron (e⁻) to the crystal. At a given Fermi level each has its own stable charge, and electrons come and go at that level. A neutral defect is the lowest of its neutral state and its charged ones with their carriers given to the crystal, at the band's edge or self-trapped. Each charge has the lowest sites, shape and spin that were found for it, so a level may join states on unlike sites. Levels are thermodynamic. Stable charges, structures and unlabelled values are HSE06's. A level at or just beyond an edge is of a localised state, and may lie inside the real gap, above all where HSE06's is too narrow. Another functional's values are for the same charges, from its own valence band, and may lie outside its own gap. They're left out where no such state was obtained in it, or its lowest isn't counted. A state isn't counted if a carrier has over 30% of its weight spread on the far half of the atoms, so shallow, hydrogen-like levels are missing, and such a donor or acceptor shows as charged across the gap. Nor is one in which the host breaks down at an extreme charge, by joining its anions with more holes than the parts bring or by further atoms leaving their sites, though most that have a milder charge's shape do count, as do most pairs with v_O at +2. Such states weren't searched in full. A state's energy is its cell's less the perfect cell's, with its electrons exchanged at the valence band's top and no reservoir for its atoms. Its nearest atoms are in Å from its middle. An atom's moment is the spin in its share of the cell, which can be a neighbour's dangling bond's. A small v is a vacancy.", "notes_with_values_in_HSE06_unless_they_name_another_method": ["At charges of +5 and above the search is much less sure in this polar host. In HSE06, like defects in polar HfO₂ and Hf₀.₅Zr₀.₅O₂ differed there by up to 2 eV.", "Some of these results are doubtful; see the notes after them."], "band_gap_eV": {"HSE06": 6.08, "PBE0": 6.85, "r2SCAN": 4.94}, "binding_energies": {"at_fixed_charge": [{"reaction": "Al_Hf(0) + Sc_Hf(0) → Al_Hf–Sc_Hf(0)", "doubt": "Undecided, since in HSE06 it would move by -0.9 eV with the rearranged states that aren't counted.", "binding_eV": {"HSE06": 1.3, "PBE0": 1.3, "r2SCAN": 0.85, "r2SCAN_in_the_large_cell": 0.84}}, {"reaction": "Al_Hf(-1) + Sc_Hf(-1) → Al_Hf–Sc_Hf(-2)", "binding_eV": {"HSE06": -0.08, "PBE0": -0.08, "r2SCAN": -0.09, "r2SCAN_in_the_large_cell": -0.1}}], "by_fermi_level_in_HSE06": [{"fermi_level": "the host's own trapped hole's", "reaction": "Al_Hf(+1) + Sc_Hf(+1) + 2 e⁻ → Al_Hf–Sc_Hf(0)", "doubt": "Undecided, since in HSE06 it would move by -0.7 eV with the rearranged states that aren't counted.", "binding_eV": {"HSE06": 0.92}}, {"fermi_level": "mid-gap", "reaction": "Al_Hf(-1) + Sc_Hf(-1) → Al_Hf–Sc_Hf(-2)", "binding_eV": {"HSE06": -0.08}}, {"fermi_level": "the conduction band's bottom", "reaction": "Al_Hf(-1) + Sc_Hf(-1) → Al_Hf–Sc_Hf(-2)", "binding_eV": {"HSE06": -0.08}}], "between_neutral_defects_in_HSE06": {"binding_eV": {"HSE06": 1.3}, "with_their_carriers_in_the_crystal": []}}, "stable_charges_in_HSE06": [0, -2], "charge_transition_levels": [{"transition": "(0/-2)", "above_valence_band_eV": {"HSE06": 1.56, "PBE0": 1.94, "r2SCAN": 0.68, "r2SCAN_in_the_large_cell": 0.68}, "below_conduction_band_in_HSE06_eV": 4.53}], "levels_of_metastable_charges_between": [{"transition": "(0/-1)", "above_valence_band_eV": {"HSE06": 1.8, "r2SCAN": 0.74}, "below_conduction_band_in_HSE06_eV": 4.28}, {"transition": "(-1/-2)", "above_valence_band_eV": {"HSE06": 1.31, "r2SCAN": 0.62}, "below_conduction_band_in_HSE06_eV": 4.77}], "parts_alone": {"Al_Hf": {"stable_charges_in_HSE06": [1, 0, -1], "charge_transition_levels": [{"transition": "(+1/0)", "above_valence_band_eV": {"HSE06": 0.48, "PBE0": 0.86, "r2SCAN": -0.15, "r2SCAN_in_the_large_cell": -0.13}, "below_conduction_band_in_HSE06_eV": 5.61}, {"transition": "(0/-1)", "above_valence_band_eV": {"HSE06": 1.01, "PBE0": 1.4, "r2SCAN": 0.35, "r2SCAN_in_the_large_cell": 0.34}, "below_conduction_band_in_HSE06_eV": 5.07}]}, "Sc_Hf": {"stable_charges_in_HSE06": [1, 0, -1], "charge_transition_levels": [{"transition": "(+1/0)", "above_valence_band_eV": {"HSE06": 0.51, "PBE0": 0.89, "r2SCAN": -0.1, "r2SCAN_in_the_large_cell": -0.1}, "below_conduction_band_in_HSE06_eV": 5.58}, {"transition": "(0/-1)", "above_valence_band_eV": {"HSE06": 0.71, "PBE0": 1.1, "r2SCAN": 0.07, "r2SCAN_in_the_large_cell": 0.08}, "below_conduction_band_in_HSE06_eV": 5.37}]}}, "states": [{"method": "HSE06", "charge": 0, "stable_for_fermi_levels_eV": [0.0, 1.56], "net_spin_μB": 0, "structure": "One O lies between the sites, with 1 O at 1.46 Å, 1 Al at 1.87 Å and 1 Hf at 2.35 Å. One Al lies 0.45 Å from a 7-fold site of Hf, with 6 O at 1.82 to 2.24 Å. One Sc lies on a 7-fold site of Hf, with 6 O at 2.01 to 2.25 Å. A 3-fold site of O is empty, 1.02 Å from the O, 2.43 Å from the Al and 2.31 Å from the Sc.", "energy_eV": {"HSE06": 28776.435}, "of_which_Kumagai_Oba_correction_eV": 0, "nearest_atoms": ["O 0.91 -0.10 -0.51", "Al 1.02 -1.59 0.60", "Sc -1.92 1.36 0.36", "O 2.37 -0.20 -0.52", "O -0.42 -2.36 1.42", "O 2.13 -2.73 1.56", "O 1.41 -0.43 2.07", "O 1.84 -2.63 -0.90", "O -3.22 2.33 1.55", "O -2.56 -0.37 -0.47", "O -1.19 0.30 2.05", "O -0.68 2.45 -0.99", "Hf 0.60 1.34 -2.34", "O -0.55 2.69 1.54", "O -3.40 2.35 -1.01", "O 1.45 -0.34 -3.10", "O 1.92 2.33 -1.02", "O -0.85 -2.48 -1.11", "O -1.15 0.31 -2.96"], "next_state_found": {"method": "HSE06", "higher_by_eV": {"HSE06": 0.1}, "net_spin_μB": 0, "structure": "One Al lies 0.54 Å from a 7-fold site of Hf, with 5 O at 1.82 to 1.96 Å. One Sc lies on a 7-fold site of Hf, with 6 O at 2.01 to 2.26 Å. One O lies between the sites, with 1 O at 1.45 Å, 1 Al at 1.85 Å and 1 Hf at 2.47 Å. A 3-fold site of O is empty, 2.46 Å from the Al, 2.32 Å from the Sc and 1.14 Å from the O."}}, {"method": "HSE06", "charge": -1, "stable_for_fermi_levels_eV": null, "net_spin_μB": 1, "structure": "One Al lies 0.34 Å from a 7-fold site of Hf, with 6 O at 1.90 to 2.03 Å. One Sc lies on a 7-fold site of Hf, with 7 O at 2.03 to 2.57 Å. Those two atoms are 3.99 Å apart. Its largest moments, in μB, are 0.76 on O and 0.19 on O.", "energy_eV": {"HSE06": 28778.237}, "of_which_Kumagai_Oba_correction_eV": 0.424}, {"method": "HSE06", "charge": -2, "stable_for_fermi_levels_eV": [1.56, 6.08], "net_spin_μB": 0, "structure": "One Al lies on a 7-fold site of Hf, with 6 O at 1.90 to 2.11 Å. One Sc lies on a 7-fold site of Hf, with 7 O at 2.03 to 2.53 Å. Those two atoms are 3.94 Å apart.", "energy_eV": {"HSE06": 28779.547}, "of_which_Kumagai_Oba_correction_eV": 0.995, "nearest_atoms": ["Al 1.57 0.04 -1.19", "Sc -1.57 -0.04 1.19", "O 1.96 0.93 0.44", "O 0.57 1.45 -2.03", "O 0.19 -1.03 -0.32", "O 3.13 0.93 -2.02", "O -0.67 1.65 0.50", "O 2.34 -1.33 -2.57", "O 2.70 -1.37 -0.10", "O -0.13 -1.04 2.37", "O -3.31 0.96 0.41", "O -2.10 0.93 3.04", "O -2.61 -1.43 -0.11", "O -2.80 -1.44 2.45", "O -0.36 -1.24 -2.80"], "next_state_found": {"method": "HSE06", "higher_by_eV": {"HSE06": 0.02}, "net_spin_μB": 0, "structure": "One Al lies on a 7-fold site of Hf, with 6 O at 1.88 to 2.14 Å. One Sc lies on a 7-fold site of Hf, with 7 O at 2.03 to 2.46 Å. Those two atoms are 3.62 Å apart."}}], "search": {"charges_tried": [-8, -7, -6, -5, -4, -3, -2, -1, 0, 1, 2], "r2SCAN_relaxations_in_the_small_cell": 680, "r2SCAN_relaxations_in_the_main_cell": 81, "HSE06_relaxations": 51}, "host_crystal": {"lattice": "relaxed in r²SCAN", "primitive_cell_Å": ["0.0000 5.0304 0.0000", "0.0000 0.0000 5.0591", "5.2463 0.0000 0.0000"], "atoms_Å": ["Hf 0.1704 1.1720 0.0018", "Hf 5.0759 3.8585 2.5313", "Hf 2.4527 1.1720 2.5313", "Hf 2.7936 3.8585 0.0018", "O 0.6975 2.1630 1.8247", "O 4.5489 2.8675 4.3542", "O 1.9257 2.1630 4.3542", "O 3.3206 2.8675 1.8247", "O 1.2181 4.8348 3.7957", "O 4.0283 0.1956 1.2662", "O 1.4051 4.8348 1.2662", "O 3.8412 0.1956 3.7957"], "static_permittivity_in_r2SCAN_xx_yy_zz": [19.2, 23.7, 22.0], "supercells": {"small": {"atoms": 96, "nearest_image_Å": 10.5}, "main": {"atoms": 144, "nearest_image_Å": 12.4, "matrix": [[-2, 1, -1], [1, -2, -1], [-1, -2, 1]], "k_point": [0.188, 0.187, -0.25]}, "large": {"atoms": 312, "nearest_image_Å": 16}}}, "notes_on_the_results": {"notes_with_values_in_HSE06_unless_they_name_another_method": ["In HSE06 this host's cell holds several electrons about 0.5 eV under the conduction band even around isovalent Zr, so a level within 0.7 eV of that band may be partly the host's own.", "Al_Hf–Sc_Hf(0) has more of the host's atoms off their sites than at -2, so its further carriers may be held by the rearranged host as much as by the defect.", "As the cell gives it, Al_Hf–Sc_Hf would also take the charge -6 within 0.7 eV of the conduction band. That isn't counted, as those electrons may be the host's own, and so may those of any level as near to that band.", "Al_Hf–Sc_Hf(+1) has a state in which atoms of the host have joined or left their sites to take the further holes, which isn't counted. It would lie under the less positive charges for a Fermi level below 0.95 eV.", "Al_Hf–Sc_Hf(+2) has a state in which atoms of the host have joined or left their sites to take the further holes, which isn't counted. It would lie under the less positive charges for a Fermi level below 1.16 eV.", "As the cell gives it, Al_Hf would also take the charge -3, -5 and -6 within 0.7 eV of the conduction band. That isn't counted, as those electrons may be the host's own, and so may those of any level as near to that band.", "Al_Hf(+1) has a state in which atoms of the host have joined or left their sites to take the further holes, which isn't counted. It would lie under the less positive charges for a Fermi level below 1.29 eV. The state that is given lies 1.09 eV above it.", "Al_Hf(+2) has a state in which atoms of the host have joined or left their sites to take the further holes, which isn't counted. It would lie under the less positive charges for a Fermi level below 1.13 eV.", "As the cell gives it, Sc_Hf would also take the charge -5 within 0.7 eV of the conduction band. That isn't counted, as those electrons may be the host's own, and so may those of any level as near to that band.", "Sc_Hf(+1) has a state in which atoms of the host have joined or left their sites to take the further holes, which isn't counted. It would lie under the less positive charges for a Fermi level below 0.88 eV. The state that is given lies 0.53 eV above it.", "Sc_Hf(+2) has a state in which atoms of the host have joined or left their sites to take the further holes, which isn't counted. It would lie under the less positive charges for a Fermi level below 0.80 eV.", "In HSE06 the host traps a hole by itself, 0.30 eV from the band's edge, so a further one that a defect holds no more than 0.05 eV deeper isn't counted."]}, "run_times": ["search of many r²SCAN relaxations, four at a time, in the small cell, 13 runs (96 atoms): 1,993 to 5,425 s each on 16 vCPUs (AMD EPYC, Intel Xeon).", "r²SCAN relaxation, in the main cell, 82 runs: 77 to 1,058 s each on 8 vCPUs (AMD EPYC, Intel Xeon).", "HSE06 band edges, in the primitive cell (12 atoms): 27 s on 32 vCPUs (AMD EPYC).", "r²SCAN band edges, in the primitive cell, 2 runs (12 atoms): 8 to 29 s each on 32 vCPUs (AMD EPYC).", "HSE06 relaxation, in the main cell, 52 runs: 7 to 27 s each on one H100.", "r²SCAN relaxation, in the large cell, 5 runs: 5 to 14 s each on one H100.", "PBE0 relaxation, in the main cell, 5 runs: 6 to 9 s each on one H100.", "PBE0 band edges, in the primitive cell (12 atoms): 25 s on 32 vCPUs (AMD EPYC)."]}